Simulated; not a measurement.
{"formula": "ZnAu2(CN)4", "space_group": "C2/c", "property": "orbital make-up of the electronic states", "method": {"name": "r²SCAN, with Löwdin's projections of the states", "program": "our DFT code", "known_error": "In our tests on 61 crystals, our DFT code and VASP agreed within 0.05 eV on a centre and 1 point on a share nine times in ten, but another choice of orbitals often changes a share by 10 to 60% of itself, and typically moves a centre by 0.1 eV, or by 0.3 for an early metal's d and 0.7 for a metal's p."}, "notes": ["Our DFT code projects the states on free atoms' orbitals, made orthogonal by Löwdin's method, and our own script averages over energy, so counts and shares are approximate.", "A shell's centre is the mean energy of the middle 80% of its filled states, over all its element's atoms, and its marks are the means around their 10% and 90% points. Its count includes its share of the bonds, so a formally empty shell has one too.", "What a shell has below the lowest energy that is counted, as in the 2s bands of N, O and F, is left out, so its count can be short.", "In our tests against measurement (in arXiv:1505.05245 and arXiv:2007.11150), r²SCAN put the d states of Zn and Cd 1.6 to 3.2 eV too high.", "Energies are from the valence-band top, and states are counted down to −12 eV, or −17 for Zn 3d. A shell may have gaps between its marks, so its centre is a mean and needn't be a level. Weight in a distant band can pull a mark far out, and the centre too.", "The shares of the highest filled and the lowest empty state are means over any states that are degenerate with them. Those within 0.3 eV can differ, since a flatter band nearby can outweigh that state.", "These states are calculated without spin–orbit coupling, which would split Au 5d.", "The remaining notes are on the crystal's structure and ground state.", "A real form can lie above another if it is made at high pressure or temperature. DFT can also misrank two forms, as r²SCAN puts rutile above anatase, and hcp Co above bcc.", "The gap in r²SCAN is typically 20 to 30% too narrow, by our tests.", "With spin–orbit coupling a gap in r²SCAN is usually too narrow, so it needn't be nearer the real one than the gap without."], "caution": "Some of these results are doubtful; see the notes after them.", "values": {"filled_shells": {"Zn 3d": {"electrons_per_atom": 9.9, "centre_eV": -5.35, "lower_mark_eV": -7.1, "upper_mark_eV": -3.2}, "Au 5d": {"electrons_per_atom": 9.5, "centre_eV": -2.53, "lower_mark_eV": -5.5, "upper_mark_eV": -1.4}, "C 2p": {"electrons_per_atom": 2.5, "centre_eV": -3.94, "lower_mark_eV": -7.2, "upper_mark_eV": -2.3}, "N 2p": {"electrons_per_atom": 3.8, "centre_eV": -3.94, "lower_mark_eV": -7.5, "upper_mark_eV": -1.8}}, "shares_within_0.3_eV_of_the_valence_band_top_percent": {"Au 5d": 50, "C 2p": 7, "N 2p": 3, "the rest": 40}, "shares_within_0.3_eV_of_the_conduction_band_bottom_percent": {"C 2p": 35, "N 2p": 29, "Au 5d": 2, "the rest": 35}, "shares_of_the_highest_filled_state_percent": {"Au 5d": 50, "C 2p": 8, "N 2p": 2, "the rest": 39}, "shares_of_the_lowest_empty_state_percent": {"C 2p": 32, "N 2p": 29, "Au 5d": 1, "the rest": 38}}, "structure": {"cell": {"a": 9.993, "b": 10.683, "c": 15.686, "beta": 98.73}, "sites": [["Zn", "8f", 0.228, 0.4676, 0.2432], ["Au", "4a", 0, 0, 0], ["Au", "4c", 0.25, 0.25, 0], ["Au", "8f", 0.079, 0.3025, 0.5095], ["C", "8f", 0.0081, 0.3781, 0.0995], ["C", "8f", 0.0881, 0.0051, 0.3956], ["C", "8f", 0.1613, 0.2257, 0.6192], ["C", "8f", 0.2247, 0.3428, 0.8898], ["N", "8f", 0.0685, 0.4202, 0.1618], ["N", "8f", 0.1428, 0.0042, 0.3357], ["N", "8f", 0.2069, 0.1722, 0.681], ["N", "8f", 0.2131, 0.4003, 0.8266]], "relaxed_in": "r²SCAN", "starting_structure": "a measured one from the Crystallography Open Database"}, "ground_state": {"method": "r²SCAN", "program": "our DFT code", "energy_above_hull_meV_per_atom": 281, "magnetic_order": "none"}, "notes_on_the_results": {"notes": ["The rest of the states lies in shells that aren't named, such as most elements' outer s, or in no orbital, as between the atoms. At the valence-band top it is so large that the named shells are a poor description. Most metals' empty p shells aren't projected on, so their neighbours' counts and shares take in part of that weight.", "The remaining notes are on the crystal's structure and ground state.", "Another structure of this formula, one from the Materials Project in space group P6_222, lies 8 meV per atom below the crystal.", "The ground state's band edges weren't searched for again with spin–orbit coupling, so its gap with that may be too wide."]}, "run_times": {"this_property": ["Our DFT code, r²SCAN single point with density of states (44 atoms, 48 k-points, 256-point k-mesh for the density of states): 4.3 min on 16 vCPUs (AMD EPYC)."]}}